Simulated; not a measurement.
{"formula": "V2PTe2", "space_group": "R-3m", "property": "one free layer's structure and bands, and the energy to peel it off the crystal", "method": {"name": "r²SCAN+rVV10", "program": "dft", "known_error": "Layers with moments or a Hubbard U are all but untested against measurement, and in our tests of r²SCAN+rVV10 on others its exfoliation energies lay within the wide scatter of measurements for three crystals and 35% under the one measurement for a fourth, and of gapless layers only graphene has been compared, whose work function it put 0.3 eV too low."}, "notes": ["The layer's values leave out spin–orbit coupling.", "The free layer keeps the order of spins that it has within the crystal, and no other was tried.", "r²SCAN can give a metal moments that the real one lacks, so the layer's may be false, and so may the bands that it has with them.", "The crystal's spins or orbitals distort it. The bulk structure given here averages that out, but the layer keeps it, and its strain and contacts are counted from the distorted crystal.", "The shortest contact between the crystal's layers is Te–Te.", "The layer was relaxed with about 14 Å of vacuum between its images, keeping its symmetry, and wasn't tested for distortions or unstable vibrations. Its cell is converged to about 0.3% by its stress, with any steps made between relaxations in fixed cells.", "The space group and the ground state are the bulk crystal's, as are the sizes of the errors in the later notes, though their warnings about the method hold for the layer too.", "The remaining notes are on the crystal's structure and ground state.", "r²SCAN+rVV10 can give a metal moments that are too large, or that the real one lacks, and can choose the wrong order."], "caution": "Some of these results are doubtful; see the notes after them.", "values": {"exfoliation_energy_meV_per_Å2": 22.1, "exfoliation_energy_meV_per_atom": 49, "exfoliation_energy_from_a_better_stacking_meV_per_Å2": 23.2, "layer_band_gap_eV": 0.0, "layer_states_at_fermi_level_per_eV_per_atom": 0.42, "layer_work_function_eV": 5.19, "layer_magnetic_order": "antiferromagnetic", "layer_thickness_between_outermost_nuclei_Å": 6.0, "layer_strain_when_freed_percent": -0.3, "layer_spacing_in_the_crystal_Å": 9.5, "shortest_contact_between_layers_Å": 4.09}, "structure": {"free_layer": {"layer_group_in_its_standard_setting": "c2/m11", "cell": {"a": 3.674, "b": 6.054, "gamma": 90.0}, "columns": ["element", "x", "y", "height_Å", "moment_within_its_sphere_μB"], "atoms": [["V", 0.0, 0.8366, -1.199, -1.33], ["V", 0.5, 0.3366, -1.199, 1.33], ["V", 0.0, 0.1634, 1.199, 1.33], ["V", 0.5, 0.6634, 1.199, -1.33], ["P", 0.0, 0.5, 0.0, 0.0], ["P", 0.5, 0.0, 0.0, 0.0], ["Te", 0.0, 0.1729, -3.001, 0.0], ["Te", 0.5, 0.6729, -3.001, 0.0], ["Te", 0.0, 0.8271, 3.001, 0.0], ["Te", 0.5, 0.3271, 3.001, 0.0]], "relaxed_in": "r²SCAN+rVV10"}, "bulk_crystal": {"cell": {"a": 3.598, "c": 28.517}, "sites": [["V", "6c", 0, 0, 0.3753], ["P", "3a", 0, 0, 0], ["Te", "6c", 0, 0, 0.2286]], "relaxed_in": "r²SCAN+rVV10", "starting_structure": "a calculated one from the Alexandria database"}}, "ground_state": {"method": "r²SCAN+rVV10", "program": "dft", "energy_above_hull_meV_per_atom": 102, "magnetic_order": "antiferromagnetic", "kind_of_order_is_decided_in_this_method": false}, "notes_on_the_results": {"notes": ["By an estimate from runs of rigid layers, the crystal would gain 1.1 meV/Å² by sliding its layers to another stacking.", "The cell given is the layer's magnetic one, with 2 times the area of its chemical cell.", "The remaining notes are on the crystal's structure and ground state.", "The magnetic order is undecided, since the states that were compared may fill their orbitals differently.", "In its magnetic order, a distortion strains the crystal by up to 2.8%, which is averaged out in the structure that is given."]}, "run_times": {"this_property": ["r²SCAN+rVV10 single point, 8 runs (10 atoms, spin-polarised): from 13 s (135 k-points, cell with vacuum) to 54 s (945 k-points) on 16 vCPUs (AMD EPYC), summing to 4.1 min.", "r²SCAN+rVV10 relaxation in a fixed cell, 4 runs (10 atoms, 135 k-points, spin-polarised, cell with vacuum, 4 steps): 14 to 21 s each on 16 vCPUs (AMD EPYC), summing to 75 s.", "r²SCAN+rVV10 single point with band energies (10 atoms, 135 k-points, bands at 159 k-points, spin-polarised, cell with vacuum): 27 s on 16 vCPUs (AMD EPYC).", "Together these used 93 vCPU-minutes."]}}